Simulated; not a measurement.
{"formula": "TlAg2CaF8", "space_group": "P2/m", "property": "magnetocrystalline anisotropy and orbital moments", "method": {"name": "r²SCAN with spin–orbit coupling, by second variation with a local stand-in for r²SCAN's exchange–correlation kernel in the spins' response", "program": "dft", "known_error": "On 20 ferromagnetic metals in our tests, given their measured structures and orders, it had the measured easy direction for 15 and the anisotropy constant within a factor of two for 10, but another order can reverse its sign."}, "notes": ["These values belong to the calculated collinear order, which may well not be the real one, and another order would have others.", "The finest k-mesh has 2,016 points, with 98 empty bands and a smearing of 0.1 eV.", "An element's sites are numbered as they come in the structure.", "The remaining notes are on the crystal's structure and ground state.", "Without a U, r²SCAN can turn an insulating oxide or halide with moments into a metal.", "r²SCAN can give a metal moments that are too large, or that the real one lacks, and can choose the wrong order."], "caution": "The crystal's structure or ground state is in some doubt; see the notes after the results.", "values": {"anisotropy_constant_MJ_per_m3": null}, "structure": {"cell": {"a": 5.511, "b": 3.977, "c": 7.523, "beta": 93.24}, "sites": [["Tl", "1a", 0, 0, 0], ["Ag", "2n", 0.4994, 0.5, 0.2533], ["Ca", "1c", 0, 0, 0.5], ["F", "2m", 0.2313, 0, 0.25], ["F", "2m", 0.2367, 0, 0.7734], ["F", "2n", 0.2357, 0.5, 0.014], ["F", "2n", 0.2442, 0.5, 0.5122]], "relaxed_in": "r²SCAN", "starting_structure": "a calculated one from the Alexandria database"}, "ground_state": {"method": "r²SCAN", "program": "dft", "energy_above_hull_meV_per_atom": 29, "magnetic_order": "ferromagnetic", "kind_of_order_is_decided_in_this_method": false}, "notes_on_the_results": {"notes": ["None of the figures below is given as a value, since it is an oxide or a halide that comes out as a metal, which is often false and then spoils the anisotropy.", "Spin–orbit coupling is added to the collinear state by second variation. In r²SCAN the spin moments within atomic spheres are Ag 0.33, F3 0.05, F4 0.08 μB. The net spin moment gives μ₀M = 0.07 T.", "The easiest direction comes out as [101]. Spins along [1 0 −0.52] cost 0.87 meV per magnetic atom more, and along b, the hardest, 1.38. The barrier between the first two is K = 1.69 MJ/m³, to within about 0.03 from the k-points and their smearing.", "Orbital moments within atomic spheres, in second variation, with the spins along [101] and then along [1 0 −0.52], and positive where parallel to the atom's spin: Ag 0.015 and 0.123; F3 0.000 and −0.003; F4 0.000 and −0.004 μB.", "The remaining notes are on the crystal's structure and ground state.", "The magnetic order is undecided, since the lowest states are too close to rank with confidence.", "The ground state's Fermi level lies about 0.2 eV above a gap of about 0.3 eV, with 1 electron between them for every 12 atoms, and about 0.2 eV below a gap of about 1.0 eV, with 1 hole between them for every 12 atoms."]}, "run_times": {"this_property": ["r²SCAN single point with force-theorem magnetic anisotropy, 2 runs (12 atoms, 252 k-points, spin-polarised): 69 s and 3.2 min (2,016-point k-mesh for the non-self-consistent bands) on 16 vCPUs (Intel Xeon).", "pymatgen, Ewald sums of magnetic dipoles: 2 s on 4 vCPUs (Intel Xeon).", "Together these used 69 vCPU-minutes."]}}